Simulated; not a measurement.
{"formula": "Sr2InGa2", "space_group": "P4/mbm", "property": "electric field gradients and quadrupole couplings", "method": {"name": "r²SCAN", "program": "dft", "known_error": "In our tests on 74 crystals, 83 quadrupole couplings of various elements lay typically 10% from the measured ones, and within 25% four times in five, though small ones can be far off."}, "notes": ["The gradients are for atoms at rest. Vzz is the tensor's principal value of largest size. A coupling is the size of eQVzz/h, for the isotope's tabulated quadrupole moment Q (Stone, IAEA, INDC(NDS)-0833, 2021).", "Spin–orbit coupling is left out, which can move the gradients at and beside In. In our tests it moved some heavy elements' by next to nothing, and Bi's in Bi₂Se₃ by over half."], "caution": "Some of these results are doubtful; see the notes after them.", "structure": {"cell": {"a": 7.516, "c": 5.001}, "sites": [["Sr", "4g", 0.1818, 0.6818, 0], ["In", "2b", 0, 0, 0.5], ["Ga", "4h", 0.3799, 0.8799, 0.5]], "relaxed_in": "r²SCAN", "starting_structure": "a calculated one from the Alexandria database"}, "values": {"sites": {"Sr": {"Vzz_1e21_V_per_m2": 3.45, "asymmetry": 0.57, "isotope": "87Sr", "quadrupole_coupling_size_MHz": 25.5, "highest_NQR_line_MHz": 4.13}, "In": {"Vzz_1e21_V_per_m2": -5.04, "asymmetry": 0.0, "isotope": "115In", "quadrupole_coupling_size_MHz": 94.1, "highest_NQR_line_MHz": 15.7}, "Ga": {"Vzz_1e21_V_per_m2": 6.52, "asymmetry": 0.84, "Vzz_axis": "at right angles to c", "isotope": "69Ga", "quadrupole_coupling_size_MHz": 27.0, "highest_NQR_line_MHz": 15.0}}}, "ground_state": {"method": "r²SCAN", "program": "dft", "energy_above_hull_meV_per_atom": 138, "magnetic_order": "none"}, "notes_on_the_results": {"notes": ["By Löwdin's projections, Ga's p orbital along the axis of Vzz holds 0.61 electrons, and the two across it 0.79 each on average. These counts move charge from anions to cations, so they compare only between sites with like neighbours, and to about 0.03 electron. In our tests an imbalance of under 0.2 electron followed the gradient poorly.", "At Sr and In, a coarser mesh of k-points may change the gradient by up to a quarter, or by 0.04 × 10²¹ V/m² where it is small.", "Where the asymmetry is near 1, Vzz's sign and axis say little."]}, "run_times": {"this_property": ["r²SCAN single point with electric field gradients, 2 runs (10 atoms): 20 s (648 k-points) and 21 s (1,408 k-points) on 16 vCPUs (Intel Xeon).", "r²SCAN single point (10 atoms, 300 k-points): 61 s on 4 vCPUs (Intel Xeon).", "Together these used 15 vCPU-minutes."]}}